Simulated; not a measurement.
{"formula": "InI", "space_group": "Cmcm", "property": "dielectric response", "method": {"name": "r²SCAN perturbation theory for the field, and r²SCAN+rVV10 finite displacements for the vibrations, at 0 K", "program": "dft", "known_error": "In our tests against measurements, in r²SCAN, electronic permittivities of main-group and closed-shell compounds were typically 4% too high (65 crystals), and static ones over 40 were from 6 to 130% too high, the largest worst (8, mostly measured at room temperature)."}, "notes": ["In our tests on crystals that have gaps under 1.5 eV and no Pb or Bi, the electronic permittivity was up to 40% off.", "The indices and the reflectance, at normal incidence, hold well below the gap and above the vibrations, and the polarisability is by Clausius and Mossotti's relation. A single permittivity is a mean over directions, and the single index and the reflectance follow from the mean electronic permittivity. The principal indices are listed lowest first, and the birefringence is their spread.", "Tensors have x along a and y in the plane of a and b, and a Born tensor is that of the atom at its site's listed position, with a row for each direction of the field.", "The listed frequencies are harmonic, at Γ and transverse, with each degenerate set given once. Stability away from Γ wasn't calculated.", "The values leave out spin–orbit coupling.", "The remaining notes are on the crystal's structure and ground state.", "The gap of a halide in r²SCAN+rVV10 is typically 25 to 35% too narrow, by our tests."], "caution": "Some of these results are doubtful; see the notes after them.", "values": {"static_permittivity": 44.5, "electronic_permittivity": 9.1, "ionic_permittivity": 35.4, "refractive_index": 3.02, "principal_refractive_indices": [2.885, 2.999, 3.157], "birefringence": 0.272, "reflectance_below_the_gap": 0.252, "electronic_polarisability_Å3_per_formula_unit": 12.5, "static_permittivity_tensor": [[39.1, 0, 0], [0, 32.1, 0], [0, 0, 62.1]], "electronic_permittivity_tensor": [[8.33, 0, 0], [0, 8.99, 0], [0, 0, 9.97]], "born_charges_e": [{"site": "In", "mean": 2.61, "tensor": [[2.58, 0, 0], [0, 2.64, 0], [0, 0, 2.61]]}, {"site": "I", "mean": -2.61, "tensor": [[-2.58, 0, 0], [0, -2.64, 0], [0, 0, -2.61]]}], "infrared_active_frequencies_cm-1": [38, 50, 58], "permittivity_that_each_adds": [17.4, 10.3, 7.71], "other_optical_frequencies_cm-1": [20, 43, 59, 68, 69, 89], "highest_polar_longitudinal_frequency_cm-1": 111}, "measured": ["Measured: electronic permittivity 7.7.", "Measured: static permittivity 26 (orthorhombic, 298 K)."], "structure": {"cell": {"a": 4.83, "b": 12.651, "c": 4.713}, "sites": [["In", "4c", 0, 0.0995, 0.25], ["I", "4c", 0, 0.353, 0.25]], "relaxed_in": "r²SCAN+rVV10", "starting_structure": "a measured one from the Crystallography Open Database"}, "ground_state": {"method": "r²SCAN+rVV10", "program": "dft", "energy_above_hull_meV_per_atom": 0, "magnetic_order": "none"}, "notes_on_the_results": {"notes": ["The least direct gap is only 1.40 eV in r²SCAN+rVV10, whose gaps are usually too narrow, so the electronic permittivity and the figures that grow with it may be too large. In our tests r²SCAN's ε∞ was 7% above measurement in GaAs, but 29% in Cu₂O, whose band edge has d states.", "Of the 35.4 that the ions add to the mean permittivity, 17.4 comes from the vibration at 38 cm⁻¹ (kinetic energy 53% In and 47% I), 10.3 from that at 50 cm⁻¹ (53% In and 47% I) and 7.71 from that at 58 cm⁻¹ (53% In and 47% I). The polar vibrations' mean frequency, weighted by what each adds and taken over inverse squares, is 44 cm⁻¹.", "The lowest optical vibration's kinetic energy is 97% In, and the highest one's 52% I and 48% In.", "The structure's symmetry forbids piezoelectricity.", "The remaining notes are on the crystal's structure and ground state.", "Learned potentials relaxed some other structures of this formula and put them higher, and DFT didn't calculate them, so one may still be lower."]}, "run_times": {"this_property": ["r²SCAN+rVV10 finite-difference Γ-point phonons with their ground state (4 atoms, 160 k-points): 14 s on 16 vCPUs (AMD EPYC).", "r²SCAN DFPT permittivity and Born charges with their ground state (4 atoms, 160 k-points, 720-point k-mesh for the density and further k-points of its own for the field's response): 2.4 min on 4 vCPUs (AMD EPYC).", "Together these used 13 vCPU-minutes."]}}